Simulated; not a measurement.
{"fragment": "AlH3(N(CH3)3)", "formula": "AlC3H12N", "covered_by": "Br*, 10 in the cell, or 7.1 a nm²", "face": "Al₃Ti(110)", "about": "Part of a network of reactions for the thermal atomic layer deposition of Al3Ti on itself. The slab was cut from the crystal at rev-vdW-DF2's lattice (a = 3.833, c = 8.610 Å), and is 8.1 Å thick, with its lowest 57% of atoms held and Al outermost. In rev-vdW-DF2 it had the lowest surface energy of 23 endings of 9 low-index faces that aren't polar, each in its smallest cell, at chemical potentials midway between those of the film's equilibria with its two neighbouring solids. In rev-vdW-DF2's tests of this slab with Cl, CO and an adatom, a finer k-mesh than the energies' moved an energy of adsorption by up to 0.03 eV (1.9%), a wider cell (where the site was the same) by 0.007 eV (0.5%), and more held layers by 0.07 eV (4.5%), where the percentages are of those energies' mean size.", "method": "Plane-wave PAW DFT in our DFT code. rev-vdW-DF2 made the structures and vibrations, from starts that learned potentials proposed, and r²SCAN+rVV10, optB88-vdW and RPBE are single points on those structures. optB88-vdW is close kin to rev-vdW-DF2, so their agreement shows little. RPBE has no dispersion, so it binds large fragments too weakly, to the slab and to each other. A star marks what is adsorbed. Energies are electronic, with no zero-point energy unless they say so. PET-MAD ran with D3 dispersion. The slab is Al66Ti18, with its lowest 48 atoms held, in a cell of 1.40 nm² by 30 Å, with a dipole correction. Its k-mesh is 2×2 shifted for structures and 3×3 shifted for energies, which are extrapolated from a Gaussian smearing of 0.2 eV. Each energy had a search for lower electronic states. rev-vdW-DF2's also tested for a magnet, and the other methods have spin only where it found one. In a bond or a structure the slab's atoms are marked (s) and the layer's (l), and z is from the slab's highest atom under the layer alone. Atoms count as bonded within 1.22 times the sum of their covalent radii plus 0.1 Å, and hollows of different stacking aren't told apart. Wavenumbers are with the slab held still, so by the reduced mass the stretch of a bond to one of its atoms is too low, by up to about half where that atom is much the lighter. The layer is held still too, so the stretch of a heavy atom's bond to one of its light atoms can be several times too low. The layer's copies are spectators, and whatever the equation names is added to them. Every structure has that same count, which stay whole on the slab but are arranged anew, and its energy is taken against the layer alone, as its own search arranged it, which needn't be the lowest way. What is added can squeeze the spectators into the rest of a small cell, which can cost more than on a wide face at this coverage. Only a metal atom that is added, bare or in a complex, may bond to spectators, and not if one of its ligands is their like. Any other bond to one counts as another species, and so as another step. Whether such a layer would form, or last at a process's temperature, isn't tested here.", "the_layer_alone_in_rev-vdW-DF2": {"copies_by_their_bonds": {"Br to 2 Al": 4, "Br to 2 Al and 1 Ti": 3, "Br to 1 Al": 3}, "it_rebuilds_the_face": "It moves atoms of the slab by up to about 1.6 Å."}, "known_errors": ["Against 9 binding energies of H, O and small molecules on Ru, Rh and Ir, derived from measurements, the mean absolute error was 0.33 eV (29% of the mean size) in rev-vdW-DF2, 0.49 (43%) in r²SCAN+rVV10, 0.33 (29%) in optB88-vdW and 0.29 (25%) in RPBE. In rev-vdW-DF2, all of them were too strong. RPBE's error is mostly that of NH₃ and two alkanes, which it binds too weakly or not at all. In rev-vdW-DF2, 7 differences between them of over 0.2 eV (0.61 on average) were 25% off, and 100% had the right sign. So rev-vdW-DF2 missed our pass mark (0.2 eV and 25%, with differences under 50% off and 85% right in sign). Trends between faces are barely tested. No measured case had a halogen, a precursor or a large ligand, or was on Mo or a compound.", "In all 26 whole reactions that were checked against tabulated enthalpies (of metal halides, carbonyls and RuO₄), all four methods put the way from the gaseous precursor to the film too far uphill, by a mean 1.6 to 1.9 eV a molecule (47% to 57% of the mean size). Their spread doesn't show this error, and how it's shared among the steps is unknown.", "That check is of clean faces. Among spectators only two values were checked, water's binding among O on Ru and CO's barrier to burning among O on Rh (with 0.44 of a layer, against the measured 0.5), and the mean absolute error was 0.18 eV (20% of the mean size) in rev-vdW-DF2, 0.33 (37%) in r²SCAN+rVV10, 0.18 (21%) in optB88-vdW and 0.27 (30%) in RPBE. These are too few for a pass.", "A lower arrangement may exist. A fragment that is no step's reactant has seldom had such a start.", "Of 161 random states and tops on covered faces, a search twice as long from another seed found one lower by over 0.1 eV for 29 (18%), by 1.12 eV at most, and only a higher one for 25. It found one for 1 of the 2 that had none.", "In 14 random cases with no spin in the narrower cells, VASP's r²SCAN+rVV10 gave the saddles' heights over their two ends within 0.008 eV of this program's on average (1.0% of their mean size), and 0.04 eV at worst."], "search": "The learned potential PET-MAD relaxed 112 starts, and then 192 changes to the lowest. The starts brought the free molecule down onto the layer or into a hole in it, or took its poses from the clean face, so a lower form may lie behind a barrier. One more lay on top of the layer, with its bonds held until DFT took over. Some were set aside, as one of the slab's atoms left its site (29 starts); it broke up (3 starts); a spectator rose out of contact with the slab (2 starts). Another learned potential relaxed the lowest again. DFT relaxed 7 of the proposed structures.", "reaction": "AlH3(N(CH3)3)(g) → AlH3(N(CH3)3)*", "its_energy_eV": {"covered": {"rev-vdW-DF2": -1.47, "r²SCAN+rVV10": -1.48, "optB88-vdW": -1.47, "RPBE": 0.05, "range": "1.53 eV, 137% of their mean size (0.01 eV without RPBE)", "signs": "differ, but only by RPBE's"}, "clean": {"rev-vdW-DF2": -1.46, "r²SCAN+rVV10": -1.67, "optB88-vdW": -1.39, "RPBE": -0.62}}, "rise_from_the_clean_face_eV": {"rev-vdW-DF2": -0.01, "r²SCAN+rVV10": 0.19, "optB88-vdW": -0.09, "RPBE": 0.67, "range": "0.76 eV, 317% of their mean size (0.28 eV without RPBE)", "signs": "differ"}, "entrance": "PET-MAD pressed the molecule through the layer onto the slab and lifted it off in several ways, and DFT relaxed only the highest point of the lowest one or two, with the height of its centre held and springs that keep its bonds from stretching far, which can raise it. A point whose layer then moved by over 0.8 Å is passed over, so the easiest way in may be lower. It lay 3.6 Å from the slab, and at -0.44 eV against the free molecule in rev-vdW-DF2. So no clear barrier over the gas was seen, but the potential may hide one further in.", "in_rev-vdW-DF2": {"bonded": "Al to 2 Al; H to 1 Al (×2); H to 1 Ti; Al to a spectator's Br (×2)", "bonded_on_the_clean_face": "Al to 4 Al and 1 Ti; H to 1 Al (×3)", "bonds_to_the_slab_Å": {"Al1–Al(s)": [2.93, 2.96], "H15–Al(s)": [1.72], "H16–Ti(s)": [1.79], "H17–Al(s)": [1.73]}, "own_bonds_Å": {"Al1–N6": 2.09, "C2–N6": 1.5, "N6–C7": 1.49, "N6–C11": 1.49, "Al1–H15": 1.72, "Al1–H16": 1.73, "Al1–H17": 1.73}, "bader_charge_e": 0.03, "bader_charges_e": {"Al1": 2.3, "C2": 0.26, "N6": -1.12, "C7": 0.28, "C11": 0.28}, "work_function_eV": {"the_layer_alone": 5.16, "with_it": 4.05}, "wavenumbers_cm-1": "59 80 94 140 188 212 263 281 306 312 322 332 415 422 440 508 544 588 712 795 960 974 1035 1083 1086 1194 1215 1220 1221 1234 1390 1395 1428 1431 1434 1435 1455 1458 1465 1483 1561 1820 2933 2935 2939 3016 3017 3019 3050 3053 3058", "to_the_nearest_spectators_Å": ["Al1–Br(l) 2.52", "Al1–Br(l) 2.53", "H17–Br(l) 2.84"], "structure_Å": "Al1 0.00 0.00 1.21; C2 0.18 -2.40 2.83; H3 0.08 -2.94 3.79; H4 -0.56 -2.79 2.13; H5 1.19 -2.55 2.43; N6 -0.07 -0.94 3.07; C7 -1.41 -0.80 3.70; H8 -2.18 -1.14 3.00; H9 -1.45 -1.42 4.61; H10 -1.59 0.25 3.96; C11 0.97 -0.44 4.01; H12 0.91 -1.00 4.95; H13 1.97 -0.58 3.56; H14 0.81 0.63 4.20; H15 1.16 -1.17 0.73; H16 -0.05 0.58 -0.42; H17 -1.28 -1.06 0.75; Al(s) -1.42 -1.42 -0.93; Al(s) 1.29 -1.57 -0.94; Ti(s) -0.05 0.64 -2.21; Br(l) -1.65 1.85 1.66; Br(l) 1.83 1.71 1.57; Br(l) -3.22 -3.14 0.78"}, "notes": ["AlH3(N(CH3)3)* is bound differently on the clean face (Al to 4 Al and 1 Ti; H to 1 Al (×3)), so the two faces' values are of unlike states."], "doubts": ["Some of these results are doubtful; see the notes after them."], "notes_on_the_results": {"doubts": ["AlH3(N(CH3)3)*, with the layer, moves an atom of the slab by about 1.65 Å, so it doesn't simply lie on the face as that was cut.", "In rev-vdW-DF2 1 of 7 starts of AlH3(N(CH3)3)* didn't stay as they were. The lowest of those moved an atom of the surface by 2.6 Å, 0.10 eV below the given state, which may be short-lived."]}, "run_times": ["a search for a fragment's layers with the learned potential PET-MAD (102 atoms): 3,345 s on 16 vCPUs (AMD EPYC).", "anneals by molecular dynamics, and relaxations with a learned potential, and not DFT (94 atoms): 124 s on one shared H100.", "relaxations with a learned potential, and not DFT, 2 runs (94 to 111 atoms): 1 to 3 s each on one shared H100.", "rev-vdW-DF2 relaxation of a slab in our DFT code, 12 runs (94 to 111 atoms): 75 to 744 s each on 16 vCPUs (AMD EPYC, Intel Xeon).", "rev-vdW-DF2 single point on a slab in our DFT code, with a search for lower electronic states, 5 runs (94 to 111 atoms): 33 to 317 s each on 16 vCPUs (AMD EPYC).", "a search for a fragment's poses with the learned potential PET-MAD (101 atoms): 839 s on 16 vCPUs (AMD EPYC).", "a search for a fragment's poses among spectators with the learned potential PET-MAD (111 atoms): 2,987 s on 16 vCPUs (AMD EPYC).", "r²SCAN+rVV10 single point on a slab in our DFT code, with a search for lower electronic states, 3 runs (94 to 111 atoms): 126 to 208 s each on 16 vCPUs (AMD EPYC).", "optB88-vdW single point on a slab in our DFT code, with a search for lower electronic states, 3 runs (94 to 111 atoms): 44 to 52 s each on 16 vCPUs (AMD EPYC).", "RPBE single point on a slab in our DFT code, with a search for lower electronic states, 3 runs (94 to 111 atoms): 54 to 59 s each on 16 vCPUs (AMD EPYC, Intel Xeon).", "rev-vdW-DF2 force constants of an adsorbate by finite differences in our DFT code, 3 runs (111 atoms): 408 to 934 s each on 16 vCPUs (AMD EPYC, Intel Xeon).", "rev-vdW-DF2 relaxation with a molecule's height held in our DFT code, with the learned potential PET-MAD choosing the steps, 2 runs (111 atoms): 100 to 141 s each on 16 vCPUs (AMD EPYC)."]}